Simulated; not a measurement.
{"formula": "K2LiBP2O8", "space_group": "P2_1/c", "property": "band gap", "method": {"name": "HSE06, without phonons or spin–orbit coupling, but for the values that name the coupling", "program": "dft"}, "notes": ["HSE06's band edges were sought on its k-mesh, at points where the ground state's bands lie at or near their edges, and where its own levels pointed to a narrower gap. So a place that symmetry doesn't fix is usually taken from those bands, and is only rough.", "Coordinates of k are in the reciprocal axes of the conventional cell."], "values": {"band_gap_eV": 7.35, "gap_type": "indirect, but nearly direct", "valence_top_at": "near k = (0.15, 0, −0.38)", "conduction_bottom_at": "Γ", "least_direct_gap_eV": 7.37, "least_direct_gap_at": "Γ", "band_gap_with_spin_orbit_eV": 7.35}, "structure": {"cell": {"a": 8.344, "b": 8.8, "c": 12.331, "beta": 127.24}, "sites": [["K", "4e", 0.062, 0.2231, 0.0879], ["K", "4e", 0.2745, 0.7245, 0.3213], ["Li", "4e", 0.1912, 0.0834, 0.8811], ["B", "4e", 0.4656, 0.5864, 0.1249], ["P", "4e", 0.2074, 0.077, 0.3914], ["P", "4e", 0.4714, 0.6057, 0.6713], ["O", "4e", 0.0647, 0.0069, 0.2525], ["O", "4e", 0.1275, 0.2177, 0.4135], ["O", "4e", 0.2618, 0.5499, 0], ["O", "4e", 0.2956, 0.5569, 0.53], ["O", "4e", 0.3234, 0.0714, 0.7904], ["O", "4e", 0.41, 0.1259, 0.4187], ["O", "4e", 0.4459, 0.5404, 0.7794], ["O", "4e", 0.4498, 0.7187, 0.1905]], "relaxed_in": "r²SCAN", "starting_structure": "a calculated one from the Materials Project"}, "ground_state": {"method": "r²SCAN", "program": "dft", "energy_above_hull_meV_per_atom": 0, "band_gap_eV": 6.23, "magnetic_order": "none"}, "notes_on_the_results": {"notes": ["At their nearest, the two edges' k-points lie 0.19 Å⁻¹ apart.", "Spin–orbit coupling doesn't change the gap in r²SCAN on this structure, and so is taken not to change HSE06's."], "on_the_method": {"known_error": "In our tests on 19 crystals other than halides to which it gave over 6 eV, HSE06 missed the measured gap, mostly an edge of absorption, by 0.65 eV on average, and was usually too narrow."}}, "run_times": {"this_property": ["HSE06 single point with band energies (56 atoms, 8 k-points, bands at 5 k-points): 32 s on 32 vCPUs (AMD EPYC).", "r²SCAN+SOC single point with band energies (56 atoms, 18 k-points, with a search for the band edges over many further k-points): 59 s on 16 vCPUs (AMD EPYC).", "Together these used 33 vCPU-minutes.", "Of these, the runs added for a study of the band edges with spin–orbit coupling (methods run: r²SCAN+SOC) used 16 vCPU-minutes.", "A calculation may also rest on runs that weren't added for it."]}}